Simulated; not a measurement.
{"material": "amorphous SiO₂/largely crystalline HfO₂ with an oxide layer of 75% Ta and 25% Pr", "family": "dipole layers between amorphous silica and largely crystalline hafnia", "design": {"dopant": "Pr", "codopant": "Ta", "share": 75}, "added_cations_1e14_per_cm2": {"Pr": 1.81, "Ta": 5.44}, "method": "Learned potentials made this structure. NEP89 quenched the two films, and PET-MAD relaxed them, and then, with every mass set to 25 u, melted the middle of the stack at 5000 K, held it at 3200 K for 4.5 ps, cooled it to 1400 K in 9 ps and then to 100 K, and relaxed it. r²SCAN in our DFT code at 500 eV (PAW, Γ point, dipole correction) then relaxed it for up to 12 steps, towards 0.12 eV/Å. Atoms tagged 0 stayed where the potentials put them, and those tagged 2 moved as one body. The undoped stacks' and crystalline oxides' values were calculated beforehand in our DFT code, with the same PAW files. A threshold shift is the vacuum step of a blank, which is the same stack with a layer of HfO₂, less this stack's. The learned potential is poor for open 4f shells, so it melted La in place of Pr, and only the DFT relaxation tells the two apart. There Pr is trivalent, with its 4f electrons held in the core, so their levels are left out of the gap.", "check_against_measurements": "This method missed its check: for six elements, differences between mean shifts were 0.32 V off, where 0.25 was allowed and predicting no change gives 0.44. That supports a large change's direction, and not its size. The other quantities are unchecked. No measured shift was compared for Pr.", "limits": "There is no silicon channel, gate metal or fixed charge, and the layer was put at the interface by hand. The potentials have no explicit long-range electrostatics. PET-MAD's energies favour large dipoles more than r²SCAN's do, so it probably exaggerates differences between layers. The slab's free faces can set its gap. The melt's height is fixed by an assumed volume for each oxide, which the added thickness mostly repeats.", "note": "This is one small glass. Its step scatters from glass to glass by 0.6 to 1.2 V, depending on the layer, so only the mean of many is a prediction. A state's shares are as our DFT code divides it among the atoms, and another division would give other shares.", "caution": "Some of these results are doubtful; see the notes after them.", "zero_of_the_shifts": "The blank only adds HfO₂ to HfO₂, which should shift nothing, yet its vacuum step lies 0.26 ± 0.05 V from that of the stack with no layer, for an unknown cause. So the zero of these shifts is unsure by about that much, and those from the blank were mostly more negative than the measured ones. This layer's mean shift is negative from the blank and positive from the stack with no layer, so the calculation doesn't show which way it moves a threshold.", "threshold_shift_of_all_cells_V": {"mean": -0.26, "standard_error": 0.074, "cells": 127, "mean_from_the_stack_with_no_layer": 0.009}, "r2SCAN": {"vacuum_step_hafnia_less_silica_eV": -0.131, "slab_gap_eV": 3.985, "highest_filled_state_shares": {"Si": 0.0, "O": 0.96, "Hf": 0.04, "Pr": 0.0, "Ta": 0.0}, "lowest_empty_state_shares": {"Si": 0.0, "O": 0.35, "Hf": 0.07, "Pr": 0.01, "Ta": 0.57}, "threshold_shift_V": -1.242, "largest_force_left_eV_per_angstrom": 0.095, "dopants": {"Pr": {"effective_coordination_number": 5.23, "oxygen_bond_angstrom": 2.421, "share_of_its_oxygens_on_Si": 0.0, "share_of_its_oxygens_on_Hf": 0.58}, "Ta": {"effective_coordination_number": 4.78, "oxygen_bond_angstrom": 1.929, "share_of_its_oxygens_on_Si": 0.12, "share_of_its_oxygens_on_Hf": 0.65}}, "Si_O_Si_bridges": 46, "oxygens_on_one_Si": 4, "O_O_bonds": 0}, "structure_from_the_learned_potentials": {"cell_angstrom": [10.5, 10.5, 30.0], "elements": "Si Si Si O Si O Si O O O O Si Si Si Si O O Si O Si Si O O Si O Si O O Si O O Si O Si O Si Si O Si Si Si O O O O O O O O Si O O O O Si O O O O O O O O O O O O O O O O O O Hf Hf O O O O O O O O O Hf O O O O O O O O Hf O O O Hf O Hf O O Hf O Hf Hf Hf O O O Hf O O Hf Hf O O Hf O O Hf Hf O O O Hf Hf O O Hf Hf O Hf O O O O Hf Hf O O Hf O O O Pr O O O O Ta O O O O Ta O O O O Ta Ta O O Ta Ta O O O Pr", "tags": "10111100011101110101110110100110100001000111000001010100100100000101011121111211211122212221211122121122112222222211222211212111121121211212122111111111111111111111111111", "positions_angstrom": [[2.941, 6.775, 11.59], [4.583, 10.281, 6.345], [5.653, 5.899, 11.252], [9.0, 10.111, 12.266], [9.859, 8.765, 12.22], [8.283, 3.783, 10.311], [7.96, 3.932, 8.731], [3.571, 0.845, 5.587], [2.392, 4.998, 7.849], [2.255, 0.32, 12.45], [5.86, 6.798, 9.933], [8.462, 6.244, 12.002], [2.43, 1.911, 6.104], [3.654, 0.718, 11.75], [4.416, 3.244, 10.554], [3.264, 0.618, 10.158], [4.439, 0.126, 7.948], [1.698, 4.159, 11.671], [9.932, 1.533, 7.604], [9.437, 3.691, 11.428], [8.662, 0.966, 11.506], [4.391, 6.29, 12.178], [4.771, 2.489, 9.126], [2.112, 9.343, 13.156], [1.773, 3.382, 18.641], [3.667, 1.329, 8.75], [3.071, 6.64, 9.976], [2.744, 3.464, 5.676], [8.448, 7.494, 6.902], [8.965, 7.538, 12.793], [4.79, 0.022, 12.692], [3.612, 7.319, 6.632], [1.821, 5.725, 12.114], [7.721, 10.218, 6.164], [0.664, 5.128, 5.984], [2.115, 6.365, 8.681], [6.062, 6.389, 8.371], [9.444, 2.24, 12.165], [2.249, 4.91, 6.224], [8.604, 1.15, 8.457], [9.87, 1.815, 6.0], [2.914, 3.856, 10.628], [10.315, 8.458, 10.678], [8.727, 6.468, 10.407], [9.361, 3.34, 5.662], [0.924, 1.578, 5.535], [7.606, 2.42, 8.272], [9.434, 7.773, 8.18], [8.337, 8.736, 5.862], [9.904, 7.286, 9.625], [4.711, 6.505, 7.511], [4.35, 2.217, 11.82], [7.852, 10.403, 7.776], [7.101, 1.267, 11.692], [9.651, 4.77, 6.406], [9.295, 4.494, 7.979], [0.646, 6.329, 9.321], [6.132, 10.405, 5.818], [3.072, 6.178, 5.576], [9.168, 4.88, 12.503], [4.128, 8.732, 6.046], [7.008, 7.414, 7.596], [8.808, 6.131, 6.072], [6.715, 4.896, 8.36], [2.352, 7.602, 7.642], [0.554, 8.942, 13.242], [8.712, 0.802, 5.42], [2.738, 8.273, 12.088], [2.51, 1.845, 7.731], [9.055, 0.835, 9.957], [6.876, 6.077, 12.306], [0.38, 3.915, 10.766], [8.681, 1.726, 24.506], [3.183, 6.785, 20.444], [0.674, 8.729, 19.012], [3.303, 5.992, 15.502], [5.467, 6.582, 16.773], [8.651, 3.477, 22.552], [6.406, 3.51, 19.289], [4.606, 1.709, 20.935], [0.996, 8.712, 24.58], [4.634, 8.796, 20.962], [9.829, 10.401, 18.968], [7.15, 7.37, 18.795], [4.806, 5.215, 23.036], [8.685, 8.719, 24.516], [8.648, 10.466, 22.56], [9.46, 3.231, 15.025], [5.925, 3.468, 22.74], [3.435, 1.719, 24.518], [8.654, 6.977, 22.55], [9.482, 3.535, 19.083], [0.681, 6.971, 22.75], [3.335, 3.448, 20.33], [2.067, 1.787, 20.634], [4.518, 5.166, 20.893], [3.437, 8.71, 24.506], [7.395, 6.968, 24.132], [7.306, 1.615, 20.471], [10.061, 5.223, 23.037], [1.855, 0.111, 18.75], [10.337, 5.02, 17.192], [7.39, 3.472, 24.132], [3.402, 6.948, 22.558], [8.534, 7.037, 20.427], [3.238, 0.072, 20.382], [10.061, 8.718, 23.049], [3.396, 10.472, 22.561], [3.396, 3.459, 22.552], [3.435, 5.206, 24.512], [10.062, 1.72, 23.044], [0.994, 1.721, 24.574], [0.992, 5.22, 24.57], [7.393, 10.47, 24.14], [8.99, 3.679, 16.994], [2.169, 8.67, 20.419], [0.673, 3.47, 22.754], [2.146, 10.466, 24.15], [6.246, 8.716, 24.564], [0.674, 10.468, 22.766], [8.125, 3.612, 20.534], [6.07, 5.472, 18.538], [6.24, 5.219, 24.561], [1.979, 6.773, 18.569], [8.682, 5.227, 24.503], [0.496, 5.24, 19.073], [8.528, 10.428, 20.491], [2.003, 5.12, 20.546], [3.28, 8.602, 17.078], [2.145, 6.962, 24.143], [2.117, 10.046, 16.348], [9.76, 5.278, 20.884], [4.804, 1.72, 23.042], [9.86, 8.756, 20.885], [6.242, 1.725, 24.565], [9.829, 1.637, 20.895], [7.246, 8.746, 20.901], [4.813, 8.714, 23.039], [0.519, 1.711, 19.203], [5.92, 10.469, 22.756], [3.078, 1.286, 16.567], [2.145, 3.466, 24.141], [5.927, 6.964, 22.741], [3.971, 4.897, 18.154], [7.209, 10.152, 18.799], [5.638, 5.108, 14.934], [9.956, 7.053, 18.995], [7.212, 0.506, 14.612], [1.529, 3.229, 12.985], [10.081, 1.868, 17.3], [0.666, 2.625, 14.627], [4.638, 3.453, 15.951], [1.751, 3.47, 15.826], [4.673, 7.206, 19.066], [0.417, 9.174, 16.993], [3.258, 3.077, 17.058], [0.722, 0.837, 15.02], [6.134, 3.064, 13.786], [7.268, 4.75, 17.032], [7.276, 5.441, 20.35], [5.932, 8.745, 19.497], [6.184, 1.293, 13.361], [7.187, 1.821, 17.464], [5.531, 4.35, 10.827], [3.58, 6.738, 17.123], [6.068, 1.586, 18.936], [4.242, 2.394, 18.637], [4.82, 10.374, 19.001], [2.723, 9.32, 14.603], [8.834, 0.121, 16.71]]}, "structure_after_r2SCAN": {"cell_angstrom": [10.5, 10.5, 30.0], "elements": "Si Si Si O Si O Si O O O O Si Si Si Si O O Si O Si Si O O Si O Si O O Si O O Si O Si O Si Si O Si Si Si O O O O O O O O Si O O O O Si O O O O O O O O O O O O O O O O O O Hf Hf O O O O O O O O O Hf O O O O O O O O Hf O O O Hf O Hf O O Hf O Hf Hf Hf O O O Hf O O Hf Hf O O Hf O O Hf Hf O O O Hf Hf O O Hf Hf O Hf O O O O Hf Hf O O Hf O O O Pr O O O O Ta O O O O Ta O O O O Ta Ta O O Ta Ta O O O Pr", "tags": "10111100011101110101110110100110100001000111000001010100100100000101011121111211211122212221211122121122112222222211222211212111121121211212122111111111111111111111111111", "positions_angstrom": [[2.929, 6.766, 11.578], [4.583, 10.281, 6.345], [5.635, 5.896, 11.244], [9.046, 10.154, 12.289], [9.848, 8.776, 12.212], [8.252, 3.791, 10.313], [7.96, 3.932, 8.731], [3.571, 0.845, 5.587], [2.392, 4.998, 7.849], [2.196, 0.31, 12.385], [5.853, 6.8, 9.929], [8.446, 6.258, 11.99], [2.43, 1.911, 6.104], [3.615, 0.73, 11.743], [4.382, 3.248, 10.544], [3.254, 0.626, 10.144], [4.439, 0.126, 7.948], [1.659, 4.152, 11.63], [9.932, 1.533, 7.604], [9.425, 3.714, 11.411], [8.65, 0.983, 11.512], [4.38, 6.285, 12.182], [4.771, 2.489, 9.126], [2.1, 9.337, 13.106], [1.665, 3.458, 18.45], [3.667, 1.329, 8.75], [3.086, 6.615, 9.964], [2.744, 3.464, 5.676], [8.448, 7.494, 6.902], [8.902, 7.577, 12.764], [4.759, 0.034, 12.658], [3.612, 7.319, 6.632], [1.804, 5.717, 12.079], [7.721, 10.218, 6.164], [0.664, 5.128, 5.984], [2.115, 6.365, 8.681], [6.062, 6.389, 8.371], [9.436, 2.265, 12.147], [2.249, 4.91, 6.224], [8.604, 1.15, 8.457], [9.87, 1.815, 6.0], [2.879, 3.848, 10.588], [10.285, 8.478, 10.664], [8.714, 6.47, 10.391], [9.361, 3.34, 5.662], [0.924, 1.578, 5.535], [7.606, 2.42, 8.272], [9.434, 7.773, 8.18], [8.337, 8.736, 5.862], [9.897, 7.292, 9.628], [4.711, 6.505, 7.511], [4.301, 2.237, 11.822], [7.852, 10.403, 7.776], [7.086, 1.256, 11.687], [9.651, 4.77, 6.406], [9.295, 4.494, 7.979], [0.65, 6.348, 9.323], [6.132, 10.405, 5.818], [3.072, 6.178, 5.576], [9.184, 4.913, 12.479], [4.128, 8.732, 6.046], [7.008, 7.414, 7.596], [8.808, 6.131, 6.072], [6.715, 4.896, 8.36], [2.352, 7.602, 7.642], [0.563, 8.861, 13.218], [8.712, 0.802, 5.42], [2.735, 8.278, 12.026], [2.51, 1.845, 7.731], [9.037, 0.833, 9.958], [6.863, 6.056, 12.288], [0.346, 3.94, 10.704], [8.614, 1.784, 24.307], [3.065, 6.818, 20.27], [0.56, 8.774, 18.853], [3.211, 6.086, 15.321], [5.359, 6.684, 16.628], [8.584, 3.535, 22.353], [6.288, 3.56, 19.13], [4.527, 1.76, 20.724], [0.929, 8.77, 24.381], [4.563, 8.88, 20.764], [9.728, 10.48, 18.773], [7.045, 7.406, 18.62], [4.738, 5.273, 22.837], [8.617, 8.777, 24.317], [8.581, 10.524, 22.361], [9.3, 3.237, 14.868], [5.858, 3.526, 22.541], [3.368, 1.777, 24.319], [8.587, 7.035, 22.352], [9.357, 3.517, 18.893], [0.614, 7.029, 22.552], [3.246, 3.503, 20.137], [1.982, 1.835, 20.412], [4.439, 5.222, 20.674], [3.369, 8.768, 24.307], [7.328, 7.026, 23.934], [7.206, 1.658, 20.286], [9.994, 5.281, 22.838], [1.75, 0.146, 18.54], [10.124, 5.061, 17.029], [7.322, 3.53, 23.933], [3.335, 7.006, 22.359], [8.434, 7.081, 20.235], [3.153, 0.132, 20.178], [9.994, 8.776, 22.85], [3.328, 10.53, 22.362], [3.329, 3.517, 22.354], [3.367, 5.264, 24.313], [9.994, 1.778, 22.846], [0.927, 1.779, 24.376], [0.924, 5.278, 24.371], [7.325, 10.528, 23.941], [8.805, 3.693, 16.826], [2.088, 8.715, 20.216], [0.606, 3.528, 22.555], [2.079, 10.524, 23.951], [6.178, 8.774, 24.365], [0.607, 10.526, 22.567], [8.023, 3.65, 20.361], [5.949, 5.522, 18.392], [6.173, 5.277, 24.363], [1.869, 6.784, 18.381], [8.614, 5.285, 24.304], [0.376, 5.272, 18.871], [8.438, 10.491, 20.303], [1.906, 5.157, 20.369], [3.133, 8.657, 16.983], [2.077, 7.02, 23.944], [1.992, 10.104, 16.233], [9.663, 5.311, 20.673], [4.737, 1.778, 22.843], [9.782, 8.822, 20.675], [6.175, 1.783, 24.366], [9.742, 1.683, 20.706], [7.166, 8.8, 20.707], [4.745, 8.772, 22.841], [0.416, 1.77, 19.001], [5.853, 10.527, 22.557], [2.927, 1.352, 16.383], [2.078, 3.524, 23.942], [5.86, 7.022, 22.542], [3.877, 4.946, 17.949], [7.116, 10.206, 18.598], [5.495, 5.2, 14.832], [9.855, 7.104, 18.814], [7.202, 0.511, 14.555], [1.461, 3.217, 12.924], [10.062, 1.942, 17.057], [0.519, 2.617, 14.546], [4.456, 3.479, 15.697], [1.587, 3.545, 15.692], [4.555, 7.258, 18.901], [0.274, 9.212, 16.82], [3.125, 3.141, 16.875], [0.597, 0.805, 14.856], [6.17, 3.095, 13.72], [7.08, 4.787, 16.819], [7.182, 5.486, 20.174], [5.842, 8.801, 19.31], [6.144, 1.327, 13.342], [7.14, 1.907, 17.3], [5.494, 4.358, 10.808], [3.466, 6.804, 16.967], [5.977, 1.646, 18.745], [4.14, 2.44, 18.428], [4.73, 10.431, 18.795], [2.743, 9.362, 14.532], [8.777, 0.16, 16.505]]}, "notes_on_the_results": {"known_limit": "Where our DFT code holds a lanthanide's 4f shell in the core, it uses pslibrary's PAW files with an added f projector. That projector was set by agreement with VASP, so a repeat in VASP isn't wholly independent. "}, "run_times": ["melt and quench of 2 cells with the learned potential PET-MAD, 64 runs (170 atoms): 3,091 to 5,997 s each on 4 vCPUs (AMD EPYC, Intel Xeon).", "r²SCAN relaxation in our DFT code, 128 runs (170 atoms): 136 to 836 s each on 16 vCPUs (AMD EPYC, Intel Xeon).", "HSE06 single point in our DFT code, 4 runs (170 atoms): 491 to 578 s each on 16 vCPUs (AMD EPYC)."]}